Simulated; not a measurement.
{"formula": "Li2AgAlF6", "space_group": "R3", "property": "refractive index and optical absorption", "method": {"name": "r²SCAN by independent particles, moved to HSE06's gap, without excitons, local fields, phonons or spin–orbit coupling", "program": "dft", "known_error": "In our tests on 54 crystals with direct gaps over 1.2 eV, it missed the refractive index measured below the gap by 3% on average, while Abbe numbers were about a quarter too high, and absorption near the edge was often only half the measured."}, "notes": ["The onsets rest on HSE06's gap, which is too narrow in such halides, and leave out excitons, which lower a real edge and so take back part of that error. In our tests on five, that gap lay from 1.5 eV under the measured edge of absorption to 0.3 above it.", "The remaining notes are on the crystal's structure and ground state.", "r²SCAN puts Cu's and Ag's filled d levels too high, so such a compound's gap is typically 1 to 2 eV too narrow, and can close."], "caution": "Some of these results are doubtful; see the notes after them.", "values": {"refractive_index_at_long_wavelengths": 1.46, "electronic_permittivity": 2.12, "refractive_index_at_589_nm": 1.46, "birefringence_at_long_wavelengths": 0.001, "birefringence_at_589_nm": 0.001, "abbe_number": 91, "onset_of_direct_absorption_at_1_per_μm_eV": 6.24, "onset_above_band_gap_eV": 0.86, "onset_of_direct_absorption_at_10_per_μm_eV": 8.72, "direct_absorption_at_589_nm_per_μm": 0, "efficiency_of_an_ideal_solar_cell_0.5_μm_thick_by_direct_absorption_percent": 0.0}, "structure": {"cell": {"a": 5.186, "c": 14.181}, "sites": [["Li", "3a", 0, 0, 0], ["Li", "3a", 0, 0, 0.4854], ["Ag", "3a", 0, 0, 0.2135], ["Al", "3a", 0, 0, 0.6941], ["F", "9b", 0.032, 0.6056, 0.281], ["F", "9b", 0.0513, 0.3591, 0.4279]], "relaxed_in": "r²SCAN", "starting_structure": "a calculated one from the Alexandria database"}, "ground_state": {"method": "r²SCAN", "program": "dft", "energy_above_hull_meV_per_atom": 46, "magnetic_order": "none"}, "notes_on_the_results": {"notes": ["Every transition is moved up by 1.58 eV, which makes the least direct gap 5.46 eV, as in HSE06. The band gap in HSE06 is 5.38 eV, and without phonons nothing is absorbed between the two.", "The transition across r²SCAN's least direct gap, at Γ, is weak: its Kane energy 2|p|²/m is 0.01 eV, as a mean over polarisations (0.02 across c and 0.00 along c). That is summed over the 2 transitions within about 0.03 eV of the lowest. The first transition at that point whose mean Kane energy is 1 eV or more lies 2.73 eV higher.", "Direct absorption that is under 1 per μm, but can still matter in a thick piece, begins at the least direct gap of 5.46 eV.", "Some polarisation reaches 1 per μm at 6.19 eV, and at 6.37 eV all of them do, a spread of 0.18 eV. By axis, it is first reached at 6.19 eV across c and 6.37 eV along c.", "Up to 12 eV, the mean ε₂, smoothed by 0.1 eV, has peaks of 1.5 at 10.0 eV, 1.5 at 10.7 eV and 1.3 at 11.5 eV.", "Spin–orbit coupling, which is left out, narrows the band gap by 0.08 eV, and may move the onsets by as much."]}, "run_times": {"this_property": ["HSE06 single point (10 atoms, 4×4×4 k-mesh): 11 s on 16 vCPUs (Intel Xeon).", "r²SCAN single point with independent-particle optics (10 atoms, 196 k-points, 62 bands, k·p interpolation between the k-points): 48 s on 4 vCPUs (Intel Xeon).", "r²SCAN single point with independent-particle optics (10 atoms, 196 k-points, 1 k-point for the optics, 17 empty bands): 18 s on 4 vCPUs (Intel Xeon).", "Together these used 7.3 vCPU-minutes."]}}